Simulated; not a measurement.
{"formula": "ScMg2Ru", "space_group": "P4mm", "property": "Bader charges", "method": {"name": "r²SCAN, with Bader's analysis of the density", "program": "our DFT code", "known_error": "In our tests on over 100 crystals, our DFT code's and VASP's mean charges of an element differed by 0.01 e in the median, and by about 0.3 e at most, in perchlorates, where our DFT code's match a calculation with all the electrons."}, "notes": ["Sites are numbered by element in the order of the structure's list, and are given only where an element's atoms differ by 0.05 e or more.", "A Bader charge is not an oxidation state: in a salt it's usually smaller, and in an alloy it also counts how the atoms share the space.", "Our own script averages the atoms' charges, and gives any maximum of the density on a bond between two like atoms of a non-metal or metalloid to those atoms.", "Electrons between the atoms, as in an electride, count as an atom's unless the density has a maximum there."], "values": {"mean_charges_e": {"Sc": 1.36, "Mg": 0.68, "Ru": -2.71}, "charges_of_unlike_sites_e": {"Mg1": 1.43, "Mg2": -0.08}, "mean_basin_volumes_Å3": {"Sc": 12.5, "Mg": 15.4, "Ru": 34.4}}, "structure": {"cell": {"a": 3.251, "c": 7.356}, "sites": [["Sc", "1a", 0, 0, 0], ["Mg", "1a", 0, 0, 0.3946], ["Mg", "1b", 0.5, 0.5, 0.6768], ["Ru", "1b", 0.5, 0.5, 0.1865]], "relaxed_in": "r²SCAN", "starting_structure": "a calculated one from the Alexandria database"}, "ground_state": {"method": "r²SCAN", "program": "our DFT code", "energy_above_hull_meV_per_atom": 56, "magnetic_order": "none"}, "run_times": {"this_property": ["Our DFT code, r²SCAN single point with Bader charges (4 atoms, 2,700 k-points): 41 s on 4 vCPUs (Intel Xeon)."]}}